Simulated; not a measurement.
{"formula": "Ba6Mg7F26", "space_group": "Immm", "property": "elastic stiffness", "method": {"name": "r²SCAN, from the stresses under small strains with the atoms relaxed, at 0 K", "program": "dft", "known_error": "In our tests of r²SCAN on semiconductors and insulators without moments, the bulk modulus was typically 6% from the measured one (167 crystals), and the shear modulus 4%, mostly too high (57)."}, "notes": ["The remaining notes are on the crystal's structure and ground state.", "The gap of a halide in r²SCAN is typically 25 to 35% too narrow, by our tests."], "caution": "Some of these results are doubtful; see the notes after them.", "values": {"bulk_modulus_GPa": null, "shear_modulus_GPa": null, "young_modulus_GPa": null, "poisson_ratio": null, "elastically_stable": null, "elastic_constants_GPa": null, "density_g_per_cm3": 4.64}, "structure": {"cell": {"a": 5.834, "b": 12.132, "c": 15.038}, "sites": [["Ba", "4i", 0, 0, 0.1468], ["Ba", "8l", 0, 0.2395, 0.351], ["Mg", "2b", 0, 0.5, 0.5], ["Mg", "4f", 0.2532, 0.5, 0], ["Mg", "4g", 0, 0.2323, 0], ["Mg", "4j", 0.5, 0, 0.2789], ["F", "4i", 0, 0, 0.4113], ["F", "4j", 0.5, 0, 0.1303], ["F", "4j", 0.5, 0, 0.4108], ["F", "8l", 0, 0.2193, 0.1274], ["F", "8n", 0.2507, 0.1123, 0], ["F", "8n", 0.2562, 0.3367, 0], ["F", "16o", 0.2322, 0.3865, 0.2421]], "relaxed_in": "r²SCAN", "starting_structure": "a calculated one from the Materials Project"}, "ground_state": {"method": "r²SCAN", "program": "dft", "energy_above_hull_meV_per_atom": 1, "magnetic_order": "none"}, "notes_on_the_results": {"notes": ["Two cells with opposite strains lie on average 0.07 meV per atom lower than they would if their stress were linear in the strain, so the stresses give no reliable elastic constants. That happens where the structure is a shallow saddle at 0 K, so that a small strain of either sign tips its atoms off their places.", "A linear fit to the stresses all the same gives, in GPa, C₁₁ = 127, C₁₂ = 44.9, C₁₃ = 61.4, C₂₂ = 129, C₂₃ = 54.6, C₃₃ = 84.4, C₄₄ = 11.8, C₅₅ = 44.9, C₆₆ = 40.0 (atoms relaxed under strains of about 1%, x along a and y in the plane of a and b). Hill's mean of those gives a bulk modulus of 72.7 GPa and a shear modulus of 27.4 GPa. These numbers may be far off, and don't count as results."]}, "run_times": {"this_property": ["r²SCAN relaxation in a fixed cell for the elastic constants, 3 runs (39 atoms, 45 k-points, 5 steps): 1.7 to 3.5 min each on 4 vCPUs, summing to 7.1 min.", "r²SCAN relaxation in a fixed cell for the elastic constants, 2 runs (39 atoms, 45 k-points): 20 s (4 steps) and 50 s (7 steps) on 16 vCPUs.", "r²SCAN relaxation in a fixed cell for the elastic constants, 2 runs (39 atoms, 45 k-points): 3 s (2 steps) and 4 s (6 steps) on one H100 GPU.", "Together these used 47 vCPU-minutes and 7 s of an H100."]}}